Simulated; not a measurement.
{"formula": "Ba2CaWO6", "space_group": "C2/m", "property": "Seebeck coefficient against doping and temperature", "of": {"carriers": "electrons"}, "method": {"name": "Boltzmann equation at a constant relaxation time, on r²SCAN's bands with spin–orbit coupling", "program": "The DFT code and BoltzTraP2 26.3.1", "known_error": "In our only tests with gaps over 1 eV in r²SCAN, on three oxides and TiCoSb, whose gaps reach 2.2 eV, it fell short of all 14 measured coefficients, typically by a third."}, "notes": ["BoltzTraP2 interpolated the bands from 323 k-points that symmetry leaves distinct, and misses further points near the edges by about 1 meV.", "Each mass is that of one parabolic band with as many electrons and the same conductivity or Seebeck coefficient.", "The values without an axis are for grains of all orientations side by side. In so low a symmetry the axes are the conductivity's principal ones, which are found anew at each doping and temperature.", "While one sign of carrier conducts, the coefficient depends on how the relaxation time changes with energy, and not on its length. The second set of values has scattering in proportion to the density of states, which in doped crystals missed measurements by more, nearly always falling short, and sometimes had the wrong sign.", "The highest power factor is sought among the dopings of 10¹⁷ to 10²¹ per cm³ that give the coefficient the carriers' own sign, and leave the Fermi level within 0.5 eV of the gap.", "Doping only moves the Fermi level in the static crystal's bands, which is crude at 10²¹ per cm³. Phonon drag and polarons are left out, and whether the crystal can be so doped or so heated isn't calculated.", "The remaining notes are on the crystal's structure and ground state.", "In a wide-gap oxide of Ti, V, Nb, Ta, Mo or W, the gap in r²SCAN is typically 0 to 15% below the measured edge of absorption, by our tests."], "values": {"net_doping_per_cm3": [1e+18, 1e+19, 1e+20, 1e+21], "seebeck_coefficient_microvolt_per_K": {"300 K": [-596, -399, -212, -72], "600 K": [-695, -497, -302, -130], "900 K": [-747, -549, -352, -165]}, "seebeck_coefficient_with_scattering_by_density_of_states_microvolt_per_K": {"300 K": [-514, -320, -151, -33], "600 K": [-624, -426, -235, -72], "900 K": [-681, -482, -287, -107]}, "seebeck_coefficient_by_axis_microvolt_per_K": {"best conducting": {"300 K": [-589, -392, -207, -72], "600 K": [-692, -494, -299, -129], "900 K": [-745, -547, -350, -164]}, "second": {"300 K": [-590, -393, -207, -72], "600 K": [-692, -494, -299, -128], "900 K": [-745, -547, -350, -164]}, "third": {"300 K": [-616, -417, -223, -74], "600 K": [-703, -505, -309, -132], "900 K": [-752, -553, -356, -167]}}, "conductivity_over_relaxation_time_1e18_per_ohm_m_s": {"300 K": [0.03, 0.3, 3.0, 26], "600 K": [0.027, 0.27, 2.7, 24], "900 K": [0.024, 0.24, 2.3, 21]}, "conductivity_over_relaxation_time_by_axis_1e18_per_ohm_m_s": {"best conducting": {"300 K": [0.033, 0.33, 3.2, 27], "600 K": [0.029, 0.29, 2.8, 25], "900 K": [0.025, 0.25, 2.4, 22]}, "second": {"300 K": [0.032, 0.32, 3.1, 27], "600 K": [0.028, 0.28, 2.8, 25], "900 K": [0.024, 0.24, 2.4, 22]}, "third": {"300 K": [0.024, 0.25, 2.6, 25], "600 K": [0.025, 0.24, 2.4, 23], "900 K": [0.022, 0.22, 2.2, 20]}}, "fermi_level_above_the_conduction_band_bottom_eV": {"300 K": [-0.1, -0.04, 0.02, 0.15], "600 K": [-0.28, -0.16, -0.04, 0.13], "900 K": [-0.48, -0.3, -0.12, 0.09]}, "conductivity_mass_in_electron_masses": {"300 K": [0.94, 0.94, 0.95, 1.1], "600 K": [1.0, 1.0, 1.1, 1.2], "900 K": [1.2, 1.2, 1.2, 1.3]}, "seebeck_mass_in_electron_masses": {"300 K": [2.2, 2.2, 2.3, 2.5], "600 K": [2.4, 2.4, 2.4, 2.5], "900 K": [2.4, 2.4, 2.4, 2.3]}, "highest_power_factor_over_relaxation_time_1e10_W_per_m_K2_s": {"300 K": 16, "600 K": 41, "900 K": 58}, "doping_at_that_power_factor_per_cm3": {"300 K": 3e+20, "600 K": 8e+20, "900 K": 9e+20}, "seebeck_coefficient_at_that_power_factor_microvolt_per_K": {"300 K": -129, "600 K": -147, "900 K": -171}, "gap_of_these_bands_eV": 3.33}, "structure": {"cell": {"a": 10.282, "b": 5.933, "c": 5.962, "beta": 125.35}, "sites": [["Ba", "4i", 0.2498, 0, 0.7487], ["Ca", "2a", 0, 0, 0], ["W", "2d", 0, 0.5, 0.5], ["O", "4i", 0.272, 0, 0.2342], ["O", "8j", 0.0195, 0.2708, 0.2922]], "relaxed_in": "r²SCAN", "starting_structure": "a calculated one from the Materials Project"}, "ground_state": {"method": "r²SCAN", "program": "dft", "energy_above_hull_meV_per_atom": 0, "magnetic_order": "none"}, "notes_on_the_results": {"notes": ["The bands have a gap of 3.33 eV, against a gap of 3.34 eV without spin–orbit coupling.", "Within 0.3 eV of their bottom, the conduction bands have minima at the zone-boundary point k = (1, 0, 0) (one valley), at the zone-boundary point k = (0.5, 0.5, −0.5) (2 valleys, 0.02 eV higher) and at Γ (one valley, 0.26 eV higher). Here k is in the reciprocal axes of the conventional cell. Valleys with a barrier of under 15 meV between them count as one."]}, "run_times": {"this_property": ["r²SCAN+SOC single point with band energies, 2 runs (10 atoms, 4×4×4 k-mesh): 17 s (bands at 80 k-points) and 35 s (bands at 275 k-points) on 16 vCPUs (AMD EPYC).", "BoltzTraP2, band interpolation and Boltzmann transport (10 atoms, 12 bands, 323 irreducible k-points): 6 s on 4 vCPUs (AMD EPYC).", "BoltzTraP2, band interpolation and search for valleys (10 atoms, 12 bands, 323 irreducible k-points): 3 s on 4 vCPUs (AMD EPYC).", "Together these used 14 vCPU-minutes."]}}